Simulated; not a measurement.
{"formula": "LaPd4Zn2Al", "space_group": "R-3m", "property": "optical response and colour of a metal", "method": {"name": "r²SCAN", "program": "dft", "known_error": "In our tests on 21 metals, its reflectance near 633 nm missed the measured one by 4 percentage points in the median, but by 19 to 28 in copper, TiN and AuAl₂, and in an earlier test by 38 in VN."}, "notes": ["The spectrum is that of independent particles, without local fields or spin–orbit coupling. The free electrons' damping isn't calculated, but taken as 0.1 eV. The transitions between bands are smeared by 0.1 eV, and their lifetimes, which would smooth peaks and dips, are left out.", "A reflectance is a flat surface's at normal incidence, and the colour is that of its mirror reflection in daylight. They and ε are means over polarisations. The film is free-standing and has that mean ε, and the sunlight is AM1.5G. The sphere is far smaller than the wavelength, and a value for a range is a mean over photon energy.", "r²SCAN misplaces the f levels of La, so the transitions from or to them are unreliable.", "The lowest plasmon is taken as the first energy at which ε₁ rises through zero with an ε₂ under 2, or under 5 if that zero is sharp. The strongest peak of energy loss can lie far higher. Over 8 eV ε₁ often grazes zero, so the plasmon can be many eV wide, and another zero could have counted. Its energy hasn't been tested against measurement."], "values": {"unscreened_plasma_energy_of_free_electrons_eV": 5.04, "least_unscreened_plasma_energy_over_polarisations_eV": 4.42, "polarisation_of_plasmon_and_onset": "across c", "lowest_plasmon_eV": 11.51, "interband_onset_eV": null, "reflectance_percent": {"450 nm": 49, "550 nm": 58, "633 nm": 70, "650 nm": 72}, "permittivity_at_633_nm": {"ε1": -11, "ε2": 9.9}, "interband_ε2": {"0.5 eV": 79, "0.75 eV": 66, "1 eV": 42, "1.25 eV": 28, "1.5 eV": 21, "2 eV": 9.3, "3 eV": 7.8, "5 eV": 5.8}, "plasmonic_quality_−ε1/ε2_at_633_nm": 1.1, "colour_CIELAB": {"L*": 81, "a*": 6, "b*": 10, "C*": 12}, "sunlight_absorbed_by_an_opaque_piece_percent": 31, "daylight_through_a_10_nm_film_percent": 40, "width_of_hyperbolic_range_eV": 0.0, "absorption_of_a_small_sphere_in_water_um2_per_um3": {"400 to 700 nm": 27, "700 to 1350 nm": 3.6}, "mean_interband_ε2_from_800_to_2500_nm": 45}, "structure": {"cell": {"a": 4.279, "c": 26.267}, "sites": [["La", "3a", 0, 0, 0], ["Pd", "6c", 0, 0, 0.1345], ["Pd", "6c", 0, 0, 0.4049], ["Zn", "6c", 0, 0, 0.2369], ["Al", "3b", 0, 0, 0.5]], "relaxed_in": "r²SCAN", "starting_structure": "a calculated one from the Alexandria database"}, "ground_state": {"method": "r²SCAN", "program": "dft", "energy_above_hull_meV_per_atom": 56, "magnetic_order": "none"}, "notes_on_the_results": {"notes": ["The free electrons' plasma energy is 5.04 eV (5.3 across c and 4.4 along c). The plasmon is given for light polarised across c, where the crystal conducts best. That polarisation's ε₁ first rises through zero at 7.09 eV, but with an ε₂ of 3.2 that is too damped to count as a plasmon. With such a loss a zero counts only if its width is under a fifth of its energy, and this one's width is 3.92 eV. The lowest zero that is sharp, or has little loss, is the plasmon at 11.51 eV.", "Up to 8 eV, the mean ε₂ of the transitions between bands has a local peak of 5.0 at 6.5 eV. For light polarised across c, the ε₂ of the transitions between bands is already over 1 at 0.3 eV, the lowest energy that is looked at, so no onset is given. A clear window, in which it stays under 1 just above the plasmon, is looked for only where the plasmon lies under 5 eV.", "At 633 nm, depending on the polarisation, it reflects 71% across c and 68% along c, a contrast of 2 points by the unrounded values.", "The absorption of a small sphere of it in water has no strong, clear peak between 0.5 and 5 eV, but rises to 81 μm² per μm³ by 5 eV. The sphere's plasmon needs ε₁ near −3.5 and a small ε₂.", "From 5.62 eV to 6.47 eV, ε₁ is negative for one polarisation and positive for another, and that is the widest of several such stretches. But to count as hyperbolic it has to be larger in size than ε₂ in both, and no such range is 0.05 eV wide. Within that stretch it comes nearest at 5.80 eV, where ε is −1.0 + 3.6i across c and 1.0 + 3.7i along c."]}, "run_times": {"this_property": ["r²SCAN single point with independent-particle optics (8 atoms, 400 k-points, 130 bands, k·p interpolation between the k-points): 63 s on 4 vCPUs (AMD EPYC)."]}}